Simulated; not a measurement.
{"formula": "NaGdPo2", "space_group": "R-3m", "property": "magnetic ordering temperature, exchange couplings and magnons", "method": {"name": "r²SCAN+rVV10 fit to collinear orders' energies, with a classical Monte Carlo", "program": "The DFT code and UppASD 6.0.2", "known_error": "Our tests had too few crystals with such spins to give its error."}, "notes": ["These values belong to the calculated collinear order, which may well not be the real one, and another order would have others.", "The couplings are from the energies of collinear orders, with the relaxed crystal held. 14 runs were made, in cells of up to 16 atoms. The k-meshes have 16 to 49 points.", "The Curie–Weiss temperature is much rougher than an ordering temperature, and can have the wrong sign where couplings compete.", "With the same couplings, quantum spins S would have mean-field and Curie–Weiss temperatures (S + 1)/S times as large as these classical ones.", "The model leaves out the spins' dipolar energy, which matters where they order at a few kelvin.", "The values leave out spin–orbit coupling.", "The remaining notes are on the crystal's structure and ground state.", "Nearly all the compounds of Po from which the hull is built are copies of like elements' compounds, so a missing competing phase is likelier than usual.", "Without spin–orbit coupling, the gap in r²SCAN+rVV10 of a compound of Pb, Bi or Po can be far wider than the real one, as it is in PbTe and Bi₂Te₃.", "With spin–orbit coupling a gap in r²SCAN+rVV10 is usually too narrow, so it needn't be nearer the real one than the gap without.", "r²SCAN+rVV10 can choose the wrong magnetic order, or give one to a crystal that really has none."], "caution": "Some of these results are doubtful; see the notes after them.", "values": {"neel_temperature_K": null}, "structure": {"cell": {"a": 4.53, "c": 22.839}, "sites": [["Na", "3a", 0, 0, 0], ["Gd", "3b", 0, 0, 0.5], ["Po", "6c", 0, 0, 0.2467]], "relaxed_in": "r²SCAN+rVV10", "starting_structure": "a guess, made by putting other elements into another crystal's structure, with its cell estimated from like compounds, by learned potentials and a fit to DFT's volumes"}, "ground_state": {"method": "r²SCAN+rVV10", "program": "dft", "energy_above_hull_meV_per_atom": 0, "magnetic_order": "antiferromagnetic"}, "notes_on_the_results": {"notes": ["The fit is too poor for any of the figures below to be given as a value. Such a misfit comes from couplings of more than two spins, from orbitals that are filled differently in different orders, or from longer couplings than could be fitted.", "They are fitted to E = −Σ J e·e over pairs of unit vectors, so a positive J favours parallel spins. There are 4 couplings, out to 9.1 Å, which take in those of longer bonds. Of the couplings, 1 is too small to tell from none, and taken as none. The fit misses the energies by 0.14 meV per spin, where those energies span 1.8 meV per spin. The spins are Gd 7.0 μB, by the orders' net moments.", "The chief couplings in meV, each with the first atom's number of such neighbours and how their spins lie: Gd–Gd −0.25 (6 at 4.53 Å, 67% opposed), −0.07 (6 at 8.05 Å, 33% opposed), −0.12 (6 at 9.06 Å, parallel).", "All of one atom's couplings add up to: Gd −0.38 meV. In such a sum each counts as positive where it favours this order. In the model, parallel spins lie 1.1 meV per spin above this order, with the structure held.", "Cooled in UppASD, the model ends in a spiral or canted state, 0.75 meV per spin below this order. In that state the Gd–Gd pairs at 4.53 Å that are parallel in this order have a mean cosine of −0.50, and the Gd–Gd pairs at 9.06 Å that are parallel in this order have a mean cosine of −0.50.", "In a classical Monte Carlo (UppASD) the cooled state orders at 2.2 K, against 4.4 K in mean field. That state isn't the collinear order that was calculated. In one direction its order has next to no stiffness, since its layers or chains are hardly coupled or since couplings cancel, and a lone layer or chain of such spins never quite orders. So the Monte Carlo's figure is only an estimate: the temperature at which the order spreads across the finite sample that was simulated, or across one of its layers. Whether and where the real crystal orders would depend on its anisotropy and on quantum fluctuations, which are left out. The Curie–Weiss temperature is −10 K for these classical spins."]}, "run_times": {"this_property": ["r²SCAN+rVV10 single point, 8 runs (spin-polarised): from 51 s (8 atoms, 49 k-points) to 4.0 min (16 atoms, 16 k-points) on 4 vCPUs (Intel Xeon), summing to 14 min.", "r²SCAN+rVV10 single point, 6 runs (16 atoms, spin-polarised): from 20 s (25 k-points) to 67 s (24 k-points) on 16 vCPUs, summing to 3.9 min.", "UppASD, classical Heisenberg Monte Carlo temperature scan with the model's ground state (2 spins and 18 couplings per cell, supercells of some thousands of spins): 54 s on 16 vCPUs (Intel Xeon).", "Together these used 2.2 vCPU-hours."]}}